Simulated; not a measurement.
{"formula": "Sc2NiGe2", "space_group": "C2/m", "property": "electric field gradients and quadrupole couplings", "method": {"name": "r²SCAN", "program": "our DFT code", "known_error": "In our tests on 74 crystals, none a known magnet or with a U, 83 quadrupole couplings lay typically 10% from the measured ones, but small ones can be far off, and in four salts with nearly degenerate d orbitals Fe's Mössbauer splittings were mostly 1.6 to 3 times too large."}, "notes": ["The gradients are for atoms at rest. Vzz is the tensor's principal value of largest size. A coupling is the size of eQVzz/h, for the isotope's tabulated quadrupole moment Q (Stone, IAEA, INDC(NDS)-0833, 2021). A site's number counts its element's sites in the structure's order.", "The gradient at Ni is less sure than the known error says. In our repeats of gradients over 0.3 × 10²¹ V/m² that passed our other checks, our DFT code's and VASP's sizes differed by over a quarter at 17 of 48 sites of Ni and 12 of 44 of Ir, against 4% of all others.", "The gradients are those of the magnetic state, whose order, uneven filling of the orbitals or slight distortion can give a site a gradient or an asymmetry that the structure's symmetry forbids. Where it makes a site's atoms differ, the largest is given. An NQR line leaves out the hyperfine field of that order, which would split it.", "The remaining notes are on the crystal's structure and ground state.", "r²SCAN can give a metal moments that are too large, or that the real one lacks, and can choose the wrong order."], "caution": "Some of these results are doubtful; see the notes after them.", "values": {"sites": {"Sc1": {"Vzz_1e21_V_per_m2": 0.7, "asymmetry": 0.89, "Vzz_axis": "towards a neighbouring Ni", "isotope": "45Sc", "quadrupole_coupling_size_MHz": 3.7, "highest_NQR_line_MHz": 0.726}, "Sc2": {"Vzz_1e21_V_per_m2": 1.42, "asymmetry": 0.86, "Vzz_axis": "along b", "isotope": "45Sc", "quadrupole_coupling_size_MHz": 7.56, "highest_NQR_line_MHz": 1.49}, "Ni": {"Vzz_1e21_V_per_m2": -2.24, "asymmetry": 0.86, "isotope": "61Ni", "quadrupole_coupling_size_MHz": 8.77, "highest_NQR_line_MHz": 4.9}, "Ge1": {"Vzz_1e21_V_per_m2": 9.22, "asymmetry": 0.73, "isotope": "73Ge", "quadrupole_coupling_size_MHz": 43.7, "highest_NQR_line_MHz": 6.96}, "Ge2": {"Vzz_1e21_V_per_m2": 9.6, "asymmetry": 0.17, "isotope": "73Ge", "quadrupole_coupling_size_MHz": 45.5, "highest_NQR_line_MHz": 7.57}}}, "structure": {"cell": {"a": 9.852, "b": 4.044, "c": 9.604, "beta": 117.56}, "sites": [["Sc", "4i", 0.0058, 0, 0.3296], ["Sc", "4i", 0.1836, 0, 0.1048], ["Ni", "4i", 0.2771, 0, 0.6483], ["Ge", "4i", 0.3514, 0, 0.4328], ["Ge", "4i", 0.4786, 0, 0.1222]], "relaxed_in": "r²SCAN", "starting_structure": "a calculated one from the Open Quantum Materials Database"}, "ground_state": {"method": "r²SCAN", "program": "our DFT code", "energy_above_hull_meV_per_atom": 13, "magnetic_order": "ferromagnetic"}, "notes_on_the_results": {"notes": ["At Ni, Ge1 and Ge2, a coarser mesh of k-points may change the gradient by up to a quarter, or by 0.04 × 10²¹ V/m² where it is small.", "Where the asymmetry is near 1, Vzz's sign and axis say little."]}, "run_times": {"this_property": ["Our DFT code, r²SCAN single point with electric field gradients, 2 runs (10 atoms, spin-polarised): 82 s (1,200 k-points) and 2.8 min (2,400 k-points) on 16 vCPUs (AMD EPYC)."]}}